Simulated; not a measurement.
{"formula": "YbCdPb", "space_group": "P-62m", "property": "orbital make-up of the electronic states", "method": {"name": "r²SCAN, with Löwdin's projections of the states", "program": "our DFT code", "known_error": "In our tests on 61 crystals, our DFT code and VASP agreed within 0.05 eV on a centre and 1 point on a share nine times in ten, but another choice of orbitals often changes a share by 10 to 60% of itself, and typically moves a centre by 0.1 eV, or by 0.3 for an early metal's d and 0.7 for a metal's p."}, "notes": ["Our DFT code projects the states on free atoms' orbitals, made orthogonal by Löwdin's method, and our own script averages over energy, so counts and shares are approximate.", "A shell's centre is the mean energy of the middle 80% of its filled states, over all its element's atoms, and its marks are the means around their 10% and 90% points. Its count includes its share of the bonds, so a formally empty shell has one too.", "In our tests against measurement (in arXiv:1505.05245 and arXiv:2007.11150), r²SCAN put the d states of Zn and Cd 1.6 to 3.2 eV too high.", "Energies are from the Fermi level, and states are counted down to −12 eV, or −17 for Yb 5d, Cd 4d, Pb 6s and Pb 6p. A shell may have gaps between its marks, so its centre is a mean and needn't be a level. Weight in a distant band can pull a mark far out, and the centre too.", "Densities of states are of both spins, and are converged to about 5%, except beside narrow peaks and in dips. Those at the Fermi level are averaged over about 0.1 eV, so beside a steep edge they take in its tail.", "The rest of the states lies in shells that aren't named, such as most elements' outer s, or in no orbital, as between the atoms. Most metals' empty p shells aren't projected on, so their neighbours' counts and shares take in part of that weight.", "The d shell of Yb is wide enough to take in part of the neighbours' states, so its weight in the filled states and at the Fermi level can be too high.", "These states are calculated without spin–orbit coupling, which would split Pb 6p and Yb 4f.", "The remaining notes are on the crystal's structure and ground state.", "r²SCAN binds trivalent Yb too weakly, by about 0.6 eV for each Yb atom beyond its usual error, and divalent YbCl₂ by 0.4, in our tests against measurement. It also puts Yb's filled 4f levels too high, which narrows the gap of a compound of divalent Yb or closes it."], "caution": "The crystal's structure or ground state is in some doubt; see the notes after the results.", "structure": {"cell": {"a": 7.746, "c": 4.688}, "sites": [["Yb", "3f", 0.423, 0, 0], ["Cd", "3g", 0.7504, 0, 0.5], ["Pb", "1a", 0, 0, 0], ["Pb", "2d", "1/3", "2/3", 0.5]], "relaxed_in": "r²SCAN", "starting_structure": "a calculated one from the Materials Project"}, "values": {"filled_shells": {"Yb 5d": {"electrons_per_atom": 1.8, "centre_eV": -3.53, "lower_mark_eV": -9.5, "upper_mark_eV": -0.8}, "Yb 4f": {"electrons_per_atom": 13.8, "centre_eV": -0.36, "lower_mark_eV": -0.4, "upper_mark_eV": -0.3}, "Cd 4d": {"electrons_per_atom": 9.9, "centre_eV": -9.6, "lower_mark_eV": -10.0, "upper_mark_eV": -9.2}, "Pb 6s": {"electrons_per_atom": 1.5, "centre_eV": -9.28, "lower_mark_eV": -10.6, "upper_mark_eV": -5.4}, "Pb 6p": {"electrons_per_atom": 3.4, "centre_eV": -2.55, "lower_mark_eV": -5.2, "upper_mark_eV": -1.1}}, "states_at_the_fermi_level_per_eV_per_atom": 0.32, "mean_states_per_eV_per_atom_in_ranges_from_the_fermi_level": {"−1.5 to 0 eV": 3.38, "−0.3 to 0 eV": 1.15, "0 to 0.3 eV": 0.34, "0 to 1.5 eV": 0.51}, "shares_at_the_fermi_level_percent": {"Yb 4f": 37, "Yb 5d": 18, "Pb 6p": 17, "Pb 6s": 3, "Cd 4d": 1, "the rest": 24}, "states_at_the_fermi_level_per_eV_per_atom_of_its_element": {"Yb 5d": 0.17, "Yb 4f": 0.36, "Cd 4d": 0.005, "Pb 6s": 0.032, "Pb 6p": 0.16}}, "ground_state": {"method": "r²SCAN", "program": "our DFT code", "energy_above_hull_meV_per_atom": 0, "magnetic_order": "none"}, "notes_on_the_results": {"notes": ["Within 1.5 eV of the Fermi level the density of states, per eV and atom and averaged over about 0.1 eV, is highest (22.25) at −0.35 eV. It stays above half of that from −0.47 to −0.28 eV. Within 1.5 eV of the Fermi level it is lowest (0.18) at −0.75 eV.", "The remaining notes are on the crystal's structure and ground state.", "Spin–orbit coupling takes the ground state's density of states at the Fermi level from 0.32 to 0.73 per eV per atom. So large a change may come from a sharp peak, and is then unreliable."]}, "run_times": {"this_property": ["Our DFT code, r²SCAN single point with density of states (9 atoms, 288 k-points, 1,400-point k-mesh for the density of states): 48 s on 16 vCPUs (AMD EPYC)."]}}